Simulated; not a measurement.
{"what": "The least recoil energy that knocks SiF off a surface, as in sputtering and in the ion step of plasma atomic layer etching", "surface": "Si(100)-(2×1), with one OH and one H on each dimer, and every OH on the same side of the row, then modified (OH replaced by F: 1 in the cell, or 0.8 per nm²)", "kick": "It's given to the group SiF, led by its Si, along the outward normal. All its atoms get the same velocity, whereas a real collision usually hits one. Of a recoil of the Si alone, only 60% would be the motion of the group as a whole, so its threshold could be quite different.", "series": "Other records change the material, its ending, the modifier, its coverage, the kicked atoms or the angle.", "method": "Born–Oppenheimer molecular dynamics in plane-wave PAW DFT, with r²SCAN in VASP, a cutoff of 400 eV and no dipole correction. It has a shifted 2×2 mesh, Gaussian smearing of 0.08 eV, whose free energy it follows, and the PAW files F, H, O and Si.", "search": "The kicked atoms are given one common velocity, and the rest start still, at 0 K. Velocity Verlet moves them on VASP's forces, with no thermostat and a time step that keeps each move under about 0.1 Å. As bonds stretch, the electrons are solved again from spin-polarised starts, and a lower state is taken. A trial near the threshold then goes back to about where that state became the lower. The energy that it still gains is added to the outward motion of the kicked atoms and their ligands. A trial ends once the leading atom has turned back, or has come clear, with whatever it carries, by 2.5 Å more than the covalent radii's sum and at least 4 Å, or by 0.8 Å less once it's over the whole slab and pulled by under 0.2 eV/Å. One that does neither in 1.6 ps or 700 steps, or that nears the slab's next image, counts as not leaving. One that is clear counts as leaving if it has energy to spare. That is its kinetic energy along the normal, less the binding that remains and the numerical drift of the total energy, of which a hot molecule, or one with atoms that weren't kicked, is charged only its rise's share. The binding comes from the slab and the fragment calculated apart, each neutral and as it stands. Kicks are tried until one that takes it off and one that doesn't lie within 6%. That assumes that a stronger kick never does less, which can fail where the atom runs into others or can take them with it. Where that seemed likely, a weaker kick was tried too.", "limits": "This is one site and one direction, and counts only the first flight. What leaves is taken to be neutral, and the electrons stay in their lowest state that was found. Their total spin is free to change, which a real flight may be too quick for, and would then cost more. There are no vibrations, which would spread the threshold, and no spin–orbit coupling, which would lower it for a heavy open-shell atom. It isn't the ion energy at which sputtering begins, since an ion passes on only part of its energy, and that has to be turned outwards.", "check_against_measurements": "Three thresholds in r²SCAN were checked against electron-beam damage. A threshold's largest part is the energy to free an atom, which was checked by 24 elements' cohesive energies, without zero-point or spin–orbit terms. In r²SCAN those are a mean of 0.36 eV (6%) off, and the differences between elements 0.51 eV (25%), of which 94% have the right sign. The three thresholds meet the marks that were set beforehand, but those differences miss theirs, of 20%, so a comparison between elemental solids is rough. Si's own cohesive energy is 4.67 eV, 0.2% over its sublimation enthalpy at 298 K (CODATA, 1989). Its bonds to other elements weren't checked.", "slab": "FH₂₃O₃Si₅₆, over 118 Å². The slab was cut from the bulk crystal, with 7 atomic layers and an H-capped back. The lowest 2 layers and their H are held. The best arrangements from annealing with the learned potential PET-MAD-S were at most 0.01 eV lower in DFT. The modified layer is the lowest, in r²SCAN+rVV10 in our DFT code, of those that learned potentials proposed after 3,500 trial structures. A plasma leaves a layer that is less ordered, and often thicker. Its lattice is r²SCAN+rVV10's, from our DFT code. Its free atoms were relaxed in r²SCAN in VASP, to a largest force of 0.03 eV/Å.", "threshold_in_r²SCAN": {"eV": 8.47, "between_eV": [8.247, 8.701], "found": "as the middle of those two kicks, to within 2.7%", "the_Si_leaves_just_above_it_as": "SiF", "ratio_to_the_frozen_removal_energy": 1.33, "note": "After a kick of 8.247 eV, SiF turns back, with any bonds to the slab stretched far or broken. It then still has 0.9 eV of sideways motion, and wasn't followed further, so it might bounce off, and a kick under this threshold remove it in the end."}, "the_kicked_atoms": {"about": "In r²SCAN, before the kick. Bonds are judged by distance, up to 1.25 times the covalent radii's sum, but none is counted between a compound's cations, and only one for an H on a non-metal. Bader's charges scatter by about 0.1 e between like atoms, and divide a bond between the host's own atoms unreliably.", "kicked_mass_Da": 47.1, "depth_of_the_Si_under_the_highest_atom_Å": 2.11, "bonds_to_the_rest_Å": {"Si–Si": [2.35, 2.36, 2.41]}, "bonds_within_the_group_Å": {"Si–F": [1.63]}, "Bader_charges_e": {"the_kicked_Si": 0.81, "the_whole_group": -0.06, "mean_of_the_atoms_that_hold_it": {"Si": 0.19}}, "the_slab's_gap_on_these_k_points_eV": 1.58}, "frozen_removal_energy": {"about": "The energy to take the kicked atoms far away with every atom frozen, theirs and the slab's, as single points on the r²SCAN structure. The slab and the free atoms are each neutral, and each the lowest that a few starting spins led to. The other methods start from r²SCAN's electronic states, and only rVV10 has long-range dispersion. Nothing relaxes, so it's more than a desorption energy.", "eV": {"r²SCAN": 6.39, "r²SCAN+rVV10": 6.57, "PBEsol": 6.37, "RPBE": 5.67, "HSE06": 6.46}, "the_methods": "agree that it costs energy", "spread_eV": 0.9, "spread_%_of_r²SCAN's": 14.0, "moments_in_r²SCAN_μB": {"free SiF": 1, "the slab that is left": 1.0}}, "trials_in_r²SCAN": [{"kick_eV": 8.247, "outcome": "the Si turned back, while still moving fast sideways", "after_fs": 255, "steps_calculated": 191, "highest_rise_of_the_group's_centre_Å": 4.05, "gained_by_changes_of_spin_state_eV": 0.1, "drift_of_the_total_energy_%_of_the_kick": 2.0}, {"kick_eV": 8.701, "outcome": "SiF leaves", "after_fs": 154, "steps_calculated": 133, "highest_rise_of_the_group's_centre_Å": 4.43, "kinetic_energy_along_the_normal_eV": 0.56, "binding_that_remains_eV": 0.16, "spare_eV": 0.35, "gained_by_changes_of_spin_state_eV": 0.14, "drift_of_the_total_energy_%_of_the_kick": 1.5}, {"kick_eV": 9.253, "outcome": "SiF leaves", "after_fs": 124, "steps_calculated": 89, "highest_rise_of_the_group's_centre_Å": 4.28, "kinetic_energy_along_the_normal_eV": 1.24, "binding_that_remains_eV": 0.17, "spare_eV": 1.05, "gained_by_changes_of_spin_state_eV": 0.01, "drift_of_the_total_energy_%_of_the_kick": 0.3}], "the_slowest_flight_that_left": {"about": "In r²SCAN, after the kick of 8.701 eV. The rise, the kinetic energy and the pull are along the normal, for the centre of mass of the kicked atoms with any ligands that hung on them, less any that have broken away. Their moment is that within the PAW spheres, which hold only part of it.", "columns": ["fs", "rise_Å", "kinetic_energy_eV", "the_cell's_potential_energy_eV", "pull_back_eV_per_Å", "moment_μB"], "rows": [[8.8, 0.52, 7.72, 0.97, 3.4, 0.0], [19.3, 1.06, 5.45, 2.98, 4.54, 0.0], [29.8, 1.51, 3.73, 4.51, 2.84, 0.01], [44.8, 2.04, 2.64, 5.42, 1.41, 0.01], [59.8, 2.51, 2.08, 5.67, 1.14, 0.0], [79.3, 3.03, 1.46, 6.32, 1.1, 0.0], [101.8, 3.53, 0.97, 6.8, 0.91, 0.0], [128.8, 4.02, 0.69, 7.02, 0.49, 0.24]], "hardest_pull_eV_per_Å": 4.55, "at_a_rise_of_Å": 1.2, "as_SiF_comes_clear": {"angle_from_the_normal_deg": 45, "kinetic_energy_of_its_sideways_motion_eV": 0.57, "kinetic_energy_of_its_rotation_and_vibration_eV": 0.04, "kinetic_energy_of_the_slab_eV": 0.6, "largest_move_of_an_atom_of_the_slab_Å": 1.01}}, "tests_of_the_method": {"The frozen removal energy in r²SCAN on a Γ-centred 3×3 mesh": {"eV": 6.39, "difference_eV": 0.0, "difference_%": -0.1}}, "structure": {"about": "In Å, with atoms counted from 0.", "cell": [[10.872, 0.0, 0.0], [0.0, 10.872, 0.0], [0.0, 0.0, 25.0]], "symbols": ["Si", "Si", "Si", "Si", "Si", "Si", "Si", "Si", "Si", "Si", "Si", "Si", "Si", "Si", "Si", "Si", "H", "H", "H", "H", "H", "H", "H", "H", "H", "H", "H", "H", "H", "H", "H", "H", "Si", "Si", "Si", "Si", "Si", "Si", "Si", "Si", "Si", "Si", "Si", "Si", "Si", "Si", "Si", "Si", "Si", "Si", "Si", "Si", "Si", "Si", "Si", "Si", "Si", "Si", "Si", "Si", "Si", "Si", "Si", "Si", "Si", "Si", "Si", "Si", "Si", "Si", "Si", "Si", "O", "H", "H", "H", "H", "H", "O", "H", "O", "H", "F"], "positions": [[5.436, 5.436, 2.928], [8.154, 8.154, 2.928], [5.436, 0.0, 2.928], [8.154, 2.718, 2.928], [0.0, 5.436, 2.928], [2.718, 8.154, 2.928], [0.0, 0.0, 2.928], [2.718, 2.718, 2.928], [9.513, 6.795, 4.287], [1.359, 9.513, 4.287], [9.513, 1.359, 4.287], [1.359, 4.077, 4.287], [4.077, 6.795, 4.287], [6.795, 9.513, 4.287], [4.077, 1.359, 4.287], [6.795, 4.077, 4.287], [4.63, 4.63, 2.006], [6.242, 6.242, 2.006], [7.348, 7.348, 2.006], [8.959, 8.959, 2.006], [4.632, 10.068, 2.0], [6.239, 0.804, 2.0], [7.35, 1.914, 2.0], [8.957, 3.522, 2.0], [0.804, 6.239, 2.0], [10.068, 4.632, 2.0], [3.522, 8.957, 2.0], [1.914, 7.35, 2.0], [0.806, 0.806, 2.006], [10.066, 10.066, 2.006], [1.912, 1.912, 2.006], [3.524, 3.524, 2.006], [8.177, 5.416, 5.643], [0.023, 8.127, 5.641], [8.13, 0.022, 5.642], [10.85, 2.741, 5.643], [2.695, 5.457, 5.645], [5.414, 8.176, 5.643], [2.74, 10.853, 5.643], [5.452, 2.698, 5.645], [1.358, 6.79, 7.083], [4.075, 9.513, 7.078], [1.363, 1.365, 6.924], [4.071, 4.078, 6.931], [6.797, 6.797, 6.921], [9.514, 9.509, 6.914], [6.79, 1.358, 7.076], [9.516, 4.079, 7.08], [0.005, 5.43, 8.489], [2.72, 8.151, 8.476], [0.017, 10.854, 8.227], [2.718, 2.717, 8.261], [5.45, 5.428, 8.242], [8.166, 8.147, 8.24], [5.435, 10.868, 8.479], [8.156, 2.714, 8.468], [4.163, 6.731, 9.719], [6.876, 9.444, 9.718], [4.005, 1.419, 9.738], [6.736, 4.141, 9.73], [9.447, 6.861, 9.732], [1.293, 9.578, 9.73], [9.596, 1.279, 9.689], [1.42, 4.0, 9.76], [3.256, 4.92, 10.92], [5.959, 7.66, 10.944], [2.21, 0.497, 10.951], [4.951, 3.204, 10.944], [7.656, 5.934, 10.943], [10.368, 8.657, 10.941], [8.671, 10.384, 10.932], [0.484, 2.198, 10.963], [5.597, 8.211, 12.474], [5.055, 7.639, 13.032], [2.579, 0.119, 12.346], [5.307, 2.857, 12.35], [8.021, 5.57, 12.344], [10.733, 8.295, 12.342], [8.303, 10.951, 12.455], [7.708, -0.462, 12.989], [0.006, 2.644, 12.485], [-0.673, 2.093, 12.896], [2.914, 5.374, 12.444]], "held_atoms": [0, 1, 2, 3, 4, 5, 6, 7, 8, 9, 10, 11, 12, 13, 14, 15, 16, 17, 18, 19, 20, 21, 22, 23, 24, 25, 26, 27, 28, 29, 30, 31], "kicked_atoms": [64, 82], "direction_of_the_kick": [0, 0, 1], "moves_of_over_0.2_Å_by_the_end_of_the_trial_at_8.701_eV": {"Si 51": [0.1, 0.1, 0.22], "Si 52": [-0.12, -0.07, 0.27], "Si 55": [-0.06, 0.03, 0.2], "Si 56": [-0.38, -0.21, 0.12], "Si 58": [0.11, 0.02, 0.33], "Si 59": [-0.03, -0.1, 0.36], "Si 63": [0.22, 0.36, 0.02], "Si 64": [0.29, -0.52, 4.58], "Si 65": [-0.19, -0.07, 0.04], "Si 67": [0.29, -0.3, 0.58], "Si 71": [0.16, 0.24, 0.07], "H 73": [0.93, 0.05, 0.19], "H 74": [-0.25, 0.12, 0.16], "H 75": [0.68, -0.71, 0.22], "H 76": [-0.13, 0.29, 0.19], "O 80": [0.17, 0.01, 0.14], "F 82": [1.55, -1.76, 4.2]}}, "run_times": ["r²SCAN relaxation in VASP (83 atoms): 349 s on 32 vCPUs (AMD EPYC).", "single point in VASP (r²SCAN), 6 runs (81 to 83 atoms): 72 to 1,092 s each on 32 vCPUs (AMD EPYC).", "single points of a free atom or molecule in VASP, in several spin states (r²SCAN), 3 runs (2 atoms): 48 to 339 s each on 16 vCPUs (AMD EPYC).", "a leg of a r²SCAN trajectory in VASP, 7 runs (83 atoms): 2,695 to 4,793 s each on 32 vCPUs (AMD EPYC, Intel Xeon).", "single points in VASP (r²SCAN, r²SCAN+rVV10, PBEsol, RPBE), 2 runs (81 to 83 atoms): 216 to 448 s each on 32 vCPUs (AMD EPYC).", "single points of a free atom or molecule in VASP, in several spin states (r²SCAN, r²SCAN+rVV10, PBEsol, RPBE) (2 atoms): 60 s on 16 vCPUs (Intel Xeon).", "r²SCAN single point in VASP, with Bader's charges by critic2 (83 atoms): 125 s on 32 vCPUs (AMD EPYC).", "single points in VASP (r²SCAN, HSE06), 2 runs (81 to 83 atoms): 763 to 1,433 s each on 32 vCPUs (AMD EPYC, Intel Xeon).", "single points of a free atom or molecule in VASP, in several spin states (r²SCAN, HSE06) (2 atoms): 65 s on 16 vCPUs (AMD EPYC)."]}